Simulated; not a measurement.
{"material": "amorphous SiO₂/largely crystalline HfO₂ with an oxide layer of 50% Nb and 50% P", "family": "dipole layers between amorphous silica and largely crystalline hafnia", "design": {"dopant": "P", "codopant": "Nb", "share": 50}, "added_cations_1e14_per_cm2": {"Nb": 3.63, "P": 3.63}, "method": "Learned potentials made this structure. NEP89 quenched the two films, and PET-MAD relaxed them, and then, with every mass set to 25 u, melted the middle of the stack at 5000 K, held it at 3200 K for 4.5 ps, cooled it to 1400 K in 9 ps and then to 100 K, and relaxed it. r²SCAN at 500 eV (PAW, Γ point, dipole correction) then relaxed it for up to 12 steps, towards 0.12 eV/Å. Atoms tagged 0 stayed where the potentials put them, and those tagged 2 moved as one body. The undoped stacks' and crystalline oxides' values were calculated beforehand in the DFT code, with the same PAW files. A threshold shift is the vacuum step of a blank, which is the same stack with a layer of HfO₂, less this stack's. In trials with P alone, no chain of bonds joined the silica to the hafnia in 3 of 16 cells. The shift of such a cell is that of two separate faces with the oxide between them, and not of a bonded gate stack.", "check_against_measurements": "This method missed its check: for six elements, differences between mean shifts were 0.32 V off, where 0.25 was allowed and predicting no change gives 0.44. That supports a large change's direction, and not its size. The other quantities are unchecked. No measured shift was compared for Nb. No measured shift was compared for P.", "limits": "There is no silicon channel, gate metal or fixed charge, and the layer was put at the interface by hand. The potentials have no explicit long-range electrostatics. PET-MAD's energies favour large dipoles more than r²SCAN's do, so it probably exaggerates differences between layers. The slab's free faces can set its gap. The melt's height is fixed by an assumed volume for each oxide, which the added thickness mostly repeats.", "note": "This is one small glass. Its step scatters from glass to glass by 0.6 to 1.2 V, depending on the layer, so only the mean of many is a prediction. A state's shares are as the DFT code divides it among the atoms, and another division would give other shares.", "zero_of_the_shifts": "The blank only adds HfO₂ to HfO₂, which should shift nothing, yet its vacuum step lies 0.26 ± 0.05 V from that of the stack with no layer, for an unknown cause. So the zero of these shifts is unsure by about that much, and those from the blank were mostly more negative than the measured ones.", "threshold_shift_of_all_cells_V": {"mean": -0.368, "standard_error": 0.099, "cells": 125, "mean_from_the_stack_with_no_layer": -0.098}, "r2SCAN": {"vacuum_step_hafnia_less_silica_eV": -0.803, "slab_gap_eV": 3.458, "highest_filled_state_shares": {"O": 0.95, "Si": 0.0, "Hf": 0.05, "Nb": 0.01, "P": 0.0}, "lowest_empty_state_shares": {"O": 0.35, "Si": 0.0, "Hf": 0.06, "Nb": 0.59, "P": 0.0}, "threshold_shift_V": 0.349, "largest_force_left_eV_per_angstrom": 0.084, "dopants": {"Nb": {"effective_coordination_number": 5.01, "oxygen_bond_angstrom": 1.955, "share_of_its_oxygens_on_Si": 0.11, "share_of_its_oxygens_on_Hf": 0.68}, "P": {"effective_coordination_number": 3.91, "oxygen_bond_angstrom": 1.534, "share_of_its_oxygens_on_Si": 0.13, "share_of_its_oxygens_on_Hf": 0.6}}, "Si_O_Si_bridges": 45, "oxygens_on_one_Si": 6, "O_O_bonds": 0}, "structure_from_the_learned_potentials": {"cell_angstrom": [10.5, 10.5, 30.0], "elements": "O O Si Si Si O O O Si O O Si O O Si O Si O Si Si O O O O O Si O Si O O O O Si O Si Si O O Si O O O O Si O O O O O O Si O O Si O O O O O O Si O Si O Si Si O O O Si Si O O O O O O O Hf O O Hf O Hf O Hf Hf O Hf O Hf Hf O O Hf O O O Hf O O O O O O Hf O O Hf O O Hf O O Hf O Hf O Hf O Hf Hf Hf O Hf O Hf O O O Hf O O O O O O O O O Hf O O Hf O O O Nb P O O O O O O Nb P O Nb O P O O P O O O Nb O O O O", "tags": "1110001110011001101110100001111000000010001001111010111100111110101110002211112111212211122112112221222112211121111121111221221112121211221111121111111111111111111111111111", "positions_angstrom": [[5.022, 9.576, 10.778], [9.574, 0.528, 10.706], [0.632, 6.976, 10.931], [5.177, 0.056, 6.784], [10.236, 8.836, 7.17], [8.065, 0.122, 8.484], [3.273, 2.93, 12.122], [1.81, 0.206, 10.516], [6.859, 1.581, 12.081], [1.141, 4.42, 7.564], [4.697, 5.555, 5.604], [1.793, 3.059, 11.479], [8.227, 2.464, 11.826], [2.021, 5.082, 5.199], [1.091, 3.98, 5.998], [0.48, 8.568, 11.025], [4.346, 9.038, 12.142], [6.965, 6.523, 6.747], [9.016, 9.932, 9.639], [4.8, 4.863, 9.37], [1.327, 6.365, 9.575], [5.476, 10.496, 8.347], [7.911, 6.738, 9.096], [4.266, 1.364, 6.385], [8.49, 2.088, 6.755], [3.159, 6.142, 5.73], [2.283, 10.496, 5.414], [5.27, 0.379, 9.879], [0.486, 2.346, 12.043], [6.992, 0.319, 13.061], [5.058, 6.28, 10.14], [9.384, 10.019, 6.374], [2.674, 8.983, 5.928], [4.204, 9.258, 6.505], [2.622, 1.268, 6.398], [8.585, 3.684, 6.411], [8.774, 4.814, 7.591], [2.877, 6.382, 7.317], [2.434, 1.28, 9.511], [6.706, 0.15, 6.178], [2.934, 7.616, 5.046], [1.292, 8.655, 6.759], [0.588, 2.618, 14.783], [8.154, 0.487, 6.905], [1.854, 2.555, 5.819], [8.25, 8.797, 10.535], [3.22, 4.671, 9.166], [4.231, 10.03, 13.379], [5.24, 3.694, 10.389], [9.471, 7.399, 6.978], [4.775, 3.562, 11.941], [7.084, 4.106, 5.82], [7.186, 6.527, 11.629], [9.572, 1.585, 11.947], [6.494, 1.149, 10.559], [5.076, 7.648, 12.522], [10.009, 3.853, 5.564], [5.543, 4.683, 7.967], [9.423, 1.043, 13.464], [9.626, 6.434, 11.002], [8.24, 7.17, 10.599], [4.992, 5.087, 12.494], [1.555, 9.595, 11.657], [2.164, 1.002, 7.957], [5.58, 6.384, 11.688], [2.068, 5.464, 8.38], [1.775, 2.706, 9.913], [3.994, 1.368, 9.842], [5.75, 2.575, 12.71], [8.352, 6.4, 7.61], [6.032, 5.204, 6.494], [10.206, 9.215, 8.751], [9.358, 3.346, 23.31], [1.853, 10.207, 22.691], [10.03, 1.717, 21.556], [3.729, 7.673, 15.151], [6.48, 9.339, 20.631], [2.77, 5.304, 14.012], [3.295, 8.607, 23.14], [7.155, 2.106, 15.223], [7.584, 4.465, 21.121], [4.315, 5.903, 15.537], [9.937, 8.69, 24.954], [5.833, 3.79, 21.849], [1.883, 1.612, 24.616], [3.064, 1.57, 22.953], [4.078, 9.59, 15.313], [4.964, 5.763, 22.025], [7.494, 0.071, 14.997], [4.112, 3.389, 23.106], [8.67, 1.428, 23.105], [0.65, 0.057, 20.977], [0.489, 8.597, 20.696], [6.794, 4.763, 23.85], [5.88, 0.072, 22.113], [5.29, 3.155, 17.004], [9.749, 7.04, 23.069], [7.196, 7.754, 24.881], [5.92, 6.627, 23.929], [0.307, 0.758, 19.086], [9.864, 10.182, 22.814], [1.488, 3.562, 22.816], [1.964, 8.658, 24.77], [6.804, 1.988, 22.326], [1.97, 10.443, 15.567], [0.61, 6.933, 24.53], [1.707, 6.822, 22.831], [2.067, 1.824, 21.138], [5.529, 7.48, 20.859], [2.168, 5.118, 21.146], [1.876, 5.038, 24.839], [1.61, 5.083, 18.082], [0.291, 5.028, 14.048], [10.364, 5.809, 19.07], [9.073, 1.546, 18.268], [7.996, 0.568, 19.589], [8.703, 5.25, 23.071], [6.066, 9.398, 15.56], [0.7, 3.431, 20.897], [6.066, 4.863, 15.136], [0.838, 6.64, 20.828], [3.007, 5.183, 23.13], [0.495, 3.395, 24.51], [3.12, 5.263, 16.898], [8.366, 8.55, 23.476], [9.879, 1.43, 24.798], [6.684, 9.999, 18.568], [10.004, 5.124, 21.404], [4.899, 8.334, 19.035], [7.363, 10.344, 23.474], [3.56, 2.117, 19.699], [9.9, 5.221, 24.851], [1.937, 3.476, 19.194], [5.38, 8.398, 22.692], [7.381, 7.019, 22.364], [3.444, 9.549, 17.39], [3.925, 6.774, 24.191], [4.291, 0.031, 23.378], [4.819, 3.52, 20.174], [7.909, 3.278, 17.864], [8.556, 4.78, 19.336], [4.469, 1.152, 21.212], [9.744, 3.2, 19.438], [0.671, 10.28, 24.404], [2.521, 10.376, 19.579], [7.875, 5.726, 17.455], [9.413, 9.726, 15.12], [1.556, 0.096, 17.572], [10.46, 3.922, 15.191], [1.235, 6.772, 12.521], [5.215, 1.026, 18.338], [1.117, 10.204, 13.08], [1.122, 8.913, 17.887], [0.475, 4.456, 16.52], [10.479, 1.001, 16.703], [3.031, 8.569, 19.034], [6.825, 6.776, 17.893], [2.217, 6.822, 19.101], [0.244, 0.418, 14.718], [3.132, 1.892, 17.597], [4.613, 1.799, 17.077], [1.482, 4.612, 11.858], [4.642, 1.094, 15.765], [1.545, 5.425, 13.184], [8.946, 4.003, 15.219], [7.398, 8.198, 17.907], [2.845, 8.642, 11.722], [7.136, 3.688, 16.064], [6.671, 6.363, 19.421], [7.771, 0.41, 17.102], [5.564, 6.633, 17.075], [3.453, 8.18, 21.095]]}, "structure_after_r2SCAN": {"cell_angstrom": [10.5, 10.5, 30.0], "elements": "O O Si Si Si O O O Si O O Si O O Si O Si O Si Si O O O O O Si O Si O O O O Si O Si Si O O Si O O O O Si O O O O O O Si O O Si O O O O O O Si O Si O Si Si O O O Si Si O O O O O O O Hf O O Hf O Hf O Hf Hf O Hf O Hf Hf O O Hf O O O Hf O O O O O O Hf O O Hf O O Hf O O Hf O Hf O Hf O Hf Hf Hf O Hf O Hf O O O Hf O O O O O O O O O Hf O O Hf O O O Nb P O O O O O O Nb P O Nb O P O O P O O O Nb O O O O", "tags": "1110001110011001101110100001111000000010001001111010111100111110101110002211112111212211122112112221222112211121111121111221221112121211221111121111111111111111111111111111", "positions_angstrom": [[5.228, 9.368, 10.746], [9.534, 0.5, 10.738], [0.643, 6.932, 10.943], [5.177, 0.056, 6.784], [10.236, 8.836, 7.17], [8.065, 0.122, 8.484], [3.27, 2.829, 12.182], [1.644, 0.154, 10.399], [6.888, 1.443, 12.098], [1.141, 4.42, 7.564], [4.697, 5.555, 5.604], [1.82, 3.008, 11.485], [8.217, 2.395, 11.918], [2.021, 5.082, 5.199], [1.091, 3.98, 5.998], [0.464, 8.517, 11.066], [4.399, 8.886, 12.052], [6.965, 6.523, 6.747], [9.012, 9.921, 9.644], [4.79, 4.762, 9.369], [1.327, 6.357, 9.567], [5.476, 10.496, 8.347], [7.927, 6.706, 9.106], [4.266, 1.364, 6.385], [8.49, 2.088, 6.755], [3.159, 6.142, 5.73], [2.283, 10.496, 5.414], [5.317, 0.24, 9.908], [0.46, 2.36, 11.991], [7.113, 0.155, 13.013], [5.101, 6.142, 10.16], [9.384, 10.019, 6.374], [2.674, 8.983, 5.928], [4.204, 9.258, 6.505], [2.622, 1.268, 6.398], [8.585, 3.684, 6.411], [8.774, 4.814, 7.591], [2.877, 6.382, 7.317], [2.439, 1.208, 9.518], [6.706, 0.15, 6.178], [2.934, 7.616, 5.046], [1.292, 8.655, 6.759], [0.872, 2.513, 14.676], [8.154, 0.487, 6.905], [1.854, 2.555, 5.819], [8.269, 8.763, 10.526], [3.211, 4.65, 9.145], [4.312, 9.855, 13.306], [5.164, 3.536, 10.354], [9.471, 7.399, 6.978], [4.789, 3.396, 11.934], [7.084, 4.106, 5.82], [7.205, 6.522, 11.653], [9.578, 1.536, 11.998], [6.521, 1.063, 10.561], [4.965, 7.442, 12.51], [10.009, 3.853, 5.564], [5.543, 4.683, 7.967], [9.541, 0.961, 13.511], [9.64, 6.386, 11.02], [8.261, 7.14, 10.608], [5.134, 4.898, 12.494], [1.594, 9.55, 11.559], [2.164, 1.002, 7.957], [5.621, 6.238, 11.696], [2.068, 5.464, 8.38], [1.875, 2.668, 9.922], [3.963, 1.116, 9.993], [5.712, 2.362, 12.706], [8.352, 6.4, 7.61], [6.032, 5.204, 6.494], [10.206, 9.215, 8.751], [9.662, 3.17, 23.221], [2.156, 10.03, 22.602], [10.342, 1.541, 21.472], [3.962, 7.506, 15.191], [6.773, 9.166, 20.546], [2.929, 5.283, 13.931], [3.598, 8.431, 23.051], [7.373, 1.946, 15.134], [7.881, 4.287, 21.027], [4.575, 5.727, 15.453], [10.24, 8.514, 24.866], [6.141, 3.606, 21.773], [2.186, 1.435, 24.527], [3.367, 1.394, 22.864], [4.353, 9.413, 15.244], [5.274, 5.589, 21.945], [7.777, -0.092, 14.906], [4.416, 3.212, 23.017], [8.973, 1.251, 23.017], [0.956, -0.122, 20.884], [0.826, 8.418, 20.601], [7.097, 4.586, 23.762], [6.18, -0.103, 22.034], [5.565, 2.965, 16.961], [10.053, 6.864, 22.98], [7.499, 7.577, 24.792], [6.224, 6.45, 23.841], [0.61, 0.607, 19.006], [10.167, 10.005, 22.726], [1.791, 3.386, 22.728], [2.267, 8.482, 24.681], [7.109, 1.807, 22.235], [2.225, 10.304, 15.506], [0.913, 6.757, 24.441], [2.01, 6.646, 22.742], [2.38, 1.658, 21.054], [5.834, 7.301, 20.774], [2.479, 4.946, 21.041], [2.179, 4.861, 24.75], [1.921, 4.905, 18.004], [0.463, 4.938, 14.017], [10.671, 5.606, 18.994], [9.36, 1.375, 18.192], [8.342, 0.33, 19.498], [9.006, 5.074, 22.982], [6.344, 9.196, 15.404], [0.99, 3.248, 20.807], [6.324, 4.684, 15.065], [1.147, 6.451, 20.742], [3.31, 5.007, 23.042], [0.798, 3.219, 24.422], [3.425, 5.013, 16.797], [8.669, 8.373, 23.387], [10.182, 1.254, 24.709], [6.991, 9.802, 18.485], [10.313, 4.943, 21.328], [5.193, 8.162, 18.949], [7.666, 10.167, 23.385], [3.87, 1.965, 19.624], [10.203, 5.044, 24.762], [2.23, 3.294, 19.105], [5.683, 8.222, 22.604], [7.682, 6.849, 22.273], [3.736, 9.39, 17.325], [4.228, 6.597, 24.102], [4.594, -0.146, 23.289], [5.124, 3.364, 20.093], [8.158, 3.089, 17.814], [8.842, 4.595, 19.234], [4.778, 0.995, 21.136], [10.025, 3.015, 19.352], [0.974, 10.104, 24.315], [2.811, 10.203, 19.517], [8.159, 5.542, 17.357], [9.717, 9.573, 15.045], [1.846, -0.058, 17.505], [10.716, 3.789, 15.135], [1.32, 6.74, 12.508], [5.516, 0.841, 18.291], [1.303, 10.188, 12.999], [1.395, 8.765, 17.801], [0.759, 4.302, 16.455], [10.753, 0.895, 16.635], [3.325, 8.407, 18.964], [7.109, 6.589, 17.798], [2.523, 6.653, 18.997], [0.501, 0.318, 14.672], [3.426, 1.69, 17.526], [4.911, 1.598, 17.026], [1.6, 4.592, 11.8], [4.962, 0.89, 15.72], [1.684, 5.387, 13.138], [9.207, 3.803, 15.204], [7.683, 8.01, 17.792], [2.911, 8.637, 11.481], [7.377, 3.504, 16.009], [6.976, 6.192, 19.332], [8.03, 0.242, 17.009], [5.838, 6.43, 17.005], [3.752, 7.997, 21.012]]}, "run_times": ["melt and quench of 2 cells with the learned potential PET-MAD, 64 runs (172 atoms): 2,159 to 6,848 s each on 4 vCPUs (AMD EPYC, Intel Xeon).", "r²SCAN relaxation, 127 runs (172 atoms): 137 to 785 s each on 16 vCPUs (AMD EPYC, Intel Xeon).", "HSE06 single point, 4 runs (172 atoms): 536 to 922 s each on 16 vCPUs (AMD EPYC, Intel Xeon)."]}